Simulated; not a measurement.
{"formula": "Ba2Ti6O13", "space_group": "C2/m", "property": "thermal expansion", "method": {"name": "the quasi-harmonic approximation to first order (Grüneisen's relation), by finite displacements in r²SCAN+U", "program": "The DFT code for the forces and stresses, with our own scripts for the phonons and their sums", "known_error": "In our test of r²SCAN on 31 insulators without moments, mostly simple and all bonded in three dimensions, which left out unsettled results, the mean coefficient near 300 K was typically 9% from the measured one, and nine in ten were within 20%."}, "notes": ["Wavevectors q are in the reciprocal axes of the conventional cell.", "The remaining notes are on the crystal's structure and ground state.", "r²SCAN+U can choose the wrong magnetic order, or give one to a crystal that really has none.", "A U can give moments to a compound with one d electron that really has none, as it does the metal SrVO₃, and VO₂, whose ions really pair."], "structure": {"cell": {"a": 15.175, "b": 3.954, "c": 9.088, "beta": 98.41}, "sites": [["Ba", "4i", 0.4492, 0, 0.2246], ["Ti", "4i", 0.1207, 0, 0.0991], ["Ti", "4i", 0.1689, 0, 0.4435], ["Ti", "4i", 0.2471, 0, 0.7787], ["O", "2a", 0, 0, 0], ["O", "4i", 0.0709, 0, 0.301], ["O", "4i", 0.13, 0, 0.6201], ["O", "4i", 0.1696, 0, 0.9201], ["O", "4i", 0.2358, 0, 0.2461], ["O", "4i", 0.2996, 0, 0.57], ["O", "4i", 0.3754, 0, 0.8896]], "relaxed_in": "r²SCAN+U (U = 1.4 eV on Ti)", "starting_structure": "a calculated one from the Materials Project"}, "values": {"mean_linear_expansion_at_300_K_1e-6_per_K": null}, "ground_state": {"method": "r²SCAN+U", "program": "dft", "energy_above_hull_meV_per_atom": 0, "magnetic_order": "antiferromagnetic"}, "notes_on_the_results": {"notes": ["The expansion isn't settled, since its wavevectors have to be checked by a finer set, which would probably take longer than a run is given here. The numbers that follow may be far off, and aren't counted as results. The phonons are frozen waves at 2 special wavevectors, in supercells of up to 84 atoms, with the crystal pulled and pushed by up to 0.8%. The wavevectors were chosen from the lattice alone, since none of the learned potentials could guide the choice.", "At 300 K the mean linear coefficient is 8.7 × 10⁻⁶/K: 11.0 along a, 7.8 along b and 7.8 along c. The mean coefficient is 4.2 at 100 K, 7.2 at 200 K, 9.5 at 400 K, 9.9 at 500 K, 10.3 at 700 K, 10.5 at 1000 K and 10.6 at 1300 K, and averages 10.1 from 300 to 1000 K. The modes and the stiffness are kept as at 0 K, so above 300 K a real crystal's coefficient usually rises further than these do.", "At 300 K the coefficient is the mean Grüneisen parameter, 1.35, times the heat capacity, 2.49 J/(K cm³), over three times the bulk modulus, 128.1 GPa by Reuss's bound, all at the volume that zero-point motion gives at 0 K. The first two multiply to the thermal pressure coefficient, by which the pressure rises at fixed volume: 3.36 MPa/K. The full quasi-harmonic approximation, which lets the crystal soften as it swells and here, as a simplification, takes each frequency as a straight line in the strain, gives 9.1 × 10⁻⁶/K, and in insulators tends to overshoot.", "The lowest third of the modes, at 152 cm⁻¹ on average and with 38% of their kinetic energy on Ti, have a Grüneisen parameter of 1.75, and add 4.6 × 10⁻⁶/K to the mean coefficient. For the middle third (328 cm⁻¹, 69% on O) those are 1.07 and 2.4, and for the highest (567 cm⁻¹, 83% on O) 1.07 and 1.7. Each parameter may be off by 0.4 or more. No mode at these wavevectors has a negative Grüneisen parameter.", "In so low a symmetry the expansion's principal directions needn't be the cell's axes. The three principal coefficients are 7.0, 7.8 and 11.4 × 10⁻⁶/K at 300 K. The lowest lies at 72° to a, 90° to b and 26° to c, and the highest at 18° to a, 90° to b and 64° to c. At that rate β changes by +0.17° for each 1000 K.", "Zero-point motion changes the static crystal's volume by +0.71%, and warming to 300 K by a further +0.48%, which makes 13.00 Å³ per atom. That takes the bulk modulus from the static crystal's 131.6 GPa to 125.7. The heat capacity at 300 K is 19.4 J/(K·mol of atoms) at constant volume, and 19.6 at constant pressure.", "The calculated modes' frequencies follow, in cm⁻¹ at the volume of 0 K, with each one's Grüneisen parameter under an even pressure in brackets. At the zone-boundary point q = (1, 0, 0), which stands for 50.0% of the zone: 60 (3.03), 64 (0.53), 73 (2.95), 77 (1.72), 82 (4.24), 90 (3.25), 91 (2.17), 102 (2.34), 128 (1.77), 131 (1.65), 139 (1.37), 147 (2.21), 155 (1.87), 161 (1.65), 171 (1.74), 182 (2.36), 190 (1.73), 194 (1.38), 210 (1.28), 238 (1.28), 239 (1.21), 240 (0.51), 241 (1.11), 257 (1.81), 261 (0.44), 281 (1.23), 283 (1.44), 287 (0.72), 289 (1.04), 290 (0.50), 293 (0.98), 299 (0.95), 308 (0.70), 316 (1.25), 330 (1.14), 351 (1.14), 356 (1.56), 363 (1.11), 384 (2.15), 393 (0.92), 395 (0.91), 409 (0.90), 412 (0.82), 445 (0.82), 455 (0.90), 465 (0.89), 474 (2.26), 480 (0.51), 480 (0.67), 481 (2.14), 494 (1.09), 500 (1.27), 507 (0.92), 563 (0.65), 585 (1.27), 597 (1.23), 619 (1.18), 626 (1.72), 700 (1.68), 719 (0.96), 742 (0.79), 768 (0.73), 825 (1.14). At q = (1/2, 1/2, 0), which stands for 50.0% of the zone: 65 (2.63), 72 (2.29), 80 (3.35), 83 (3.08), 114 (2.04), 120 (1.68), 130 (0.63), 143 (0.78), 156 (0.84), 167 (1.02), 174 (0.70), 176 (0.54), 182 (1.78), 185 (1.49), 203 (1.37), 217 (0.27), 225 (1.72), 231 (1.94), 247 (1.48), 249 (1.02), 254 (1.51), 255 (1.34), 261 (1.29), 269 (0.69), 287 (1.05), 289 (1.40), 307 (1.37), 317 (1.01), 319 (0.84), 320 (1.39), 330 (0.68), 337 (0.86), 345 (1.31), 346 (1.27), 377 (0.79), 381 (1.07), 385 (0.74), 388 (0.83), 396 (1.23), 406 (0.69), 416 (0.63), 423 (0.53), 427 (0.60), 440 (0.76), 448 (0.65), 451 (0.65), 469 (1.14), 471 (0.84), 491 (0.83), 515 (1.01), 544 (1.64), 546 (1.77), 549 (2.21), 566 (1.49), 567 (1.15), 593 (0.65), 593 (0.75), 629 (1.08), 644 (1.11), 708 (1.05), 723 (1.12), 741 (0.74), 741 (0.75).", "In DFT the crystal has no imaginary mode at the wavevectors that were calculated for these numbers, at the volume that it has at rest. It is stable throughout the zone in the learned potential PET-OMat, on a structure that the potential relaxed and DFT didn't. Left out are defects, melting and other changes of phase, and any anharmonicity beyond the modes' shift with strain. The spins are held in their order of 0 K at every temperature, so the change of volume as that order is lost, as in Invar, is left out too, as is their heat capacity. Heat's excitation of an ion's low-lying d or f levels isn't calculated, so where such levels are unequally filled the axes can be far off.", "A separate calculation of its harmonic spectrum, by frozen waves, found no imaginary mode at its own wavevectors."]}, "run_times": {"this_property": ["The learned potential PET-OMat, relaxation, and quasi-harmonic phonons in supercells (21-atom unit cell): 2.9 min on 16 vCPUs (AMD EPYC).", "r²SCAN+U single point, 624 runs (spin-polarised): from 35 s (42 atoms, 120 k-points) to 7.5 min (84 atoms, 60 k-points) on 16 vCPUs, summing to 29 h.", "Together these used 470 vCPU-hours."]}}